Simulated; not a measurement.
{"formula": "GaV2O4", "space_group": "I4_1/amd", "property": "plasma frequency and Fermi velocity", "method": {"name": "r²SCAN+U (U = 1 eV on V)", "program": "The DFT code and BoltzTraP2 26.3.1", "known_error": "In our tests on 28 metals, its plasma frequencies missed the measured ones by 13% in the median and were mostly too high, most of all in the magnets Fe and FeSn, at 1.7 and 2.6 times the measured."}, "notes": ["BoltzTraP2 interpolated the bands from 8466 irreducible k-points. The sums over the Fermi surface are at 300 K, without spin–orbit coupling. The plasma frequency is Drude's, unscreened. All electrons are taken to have one mean free path λ, which isn't calculated. Correlations that make electrons heavier are left out.", "These figures depend on the U, and this method can leave a real Mott insulator metallic.", "These are the figures of the magnetic order that is given, and can change much with that order.", "The remaining notes are on the crystal's structure and ground state.", "r²SCAN+U can choose the wrong magnetic order, or give one to a crystal that really has none."], "caution": "Some of these results are doubtful; see the notes after them.", "structure": {"origin_choice": 2, "cell": {"a": 5.874, "c": 8.524}, "sites": [["Ga", "4a", 0, 0.75, 0.125], ["V", "8d", 0, 0, 0.5], ["O", "16h", 0, 0.0049, 0.2541]], "relaxed_in": "r²SCAN+U (U = 1 eV on V)", "starting_structure": "a calculated one from the Open Quantum Materials Database"}, "values": {"plasma_frequency_eV": 1.75, "rms_fermi_velocity_1e5_m_per_s": 3.11, "resistivity_times_mean_free_path_1e-16_ohm_m2": 50.6, "lowest_plasma_frequency_eV": 0.06, "highest_plasma_frequency_eV": 2.15, "resistivity_times_mean_free_path_along_best_axis_1e-16_ohm_m2": 33.8, "resistivity_times_mean_free_path_along_worst_axis_1e-16_ohm_m2": null}, "ground_state": {"method": "r²SCAN+U", "program": "dft", "energy_above_hull_meV_per_atom": 0, "magnetic_order": "antiferromagnetic"}, "notes_on_the_results": {"notes": ["The plasma frequency is 2.15 eV in the ab plane and 0.06 along c, with a root mean square of 1.75.", "The resistivity times λ is 33.8 × 10⁻¹⁶ Ω m² in the ab plane and 31000 along c, with a harmonic mean of 50.6. A product of over 999 isn't given as a value, since it is only rough, and the k-mesh's noise can make it far too low.", "A plasma frequency under 0.2 eV may be mostly the k-mesh's noise.", "The remaining notes are on the crystal's structure and ground state.", "The crystal comes out as a metal with its U, which suits insulators: a U favours moments, and an order of charges or orbitals that would open a gap can be missed."]}, "run_times": {"this_property": ["r²SCAN+U single point with band energies, 15 runs (14 atoms, 600 k-points, spin-polarised): from 19 s (bands at 150 k-points) to 86 s (bands at 1,411 k-points) on 16 vCPUs (AMD EPYC), summing to 13 min.", "BoltzTraP2, band interpolation and Boltzmann transport, 4 runs (14 atoms, 4 bands): from 3 s (150 irreducible k-points) to 32 s (2,796 irreducible k-points) on 4 vCPUs (AMD EPYC), summing to 44 s.", "BoltzTraP2, band interpolation and Boltzmann transport (14 atoms, 4 bands, 8,466 irreducible k-points): 2.9 min on 32 vCPUs (Intel Xeon).", "Together these used 5.1 vCPU-hours."]}}